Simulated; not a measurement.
{"material": "Ir(111) on MgB₂(10−11) (aluminium diboride structure)", "family": "metal films on ceramics with which they would react", "design": {"metal": "Ir(111)", "substrate": "MgB2(10-11)"}, "interface": "Ir(111) on MgB₂(10−11) (aluminium diboride structure)", "metal_structure": "fcc", "model": "A clean film on a clean face, at 0 K. It is strained to a common cell with at least six of its atoms to a layer, and never to a smaller one or a multiple of that, even where the two lattices match, so it usually meets the face at many different sites. The work of adhesion is the work to part them, or twice the metal's surface energy if that is less. The contact angle follows from it by the Young–Dupré equation.", "method": "r²SCAN+rVV10 with PAW at 450 eV, in the DFT code. The learned potential PET-MAD searched for the face's reconstruction and the film's placing, and DFT relaxed the lowest that it found, with the ceramic's lower half held and the film's outer layers rigid. There is no dipole correction. Each material's crystal and surface energy, and an insulator's band edges, were calculated once beforehand, and aren't among this design's timed runs.", "check_against_measurements": {"summary": "This method failed its check. On 45 pairs that would react, changes in the work of adhesion were 1.3 J/m² from those of liquid drops, mostly read at second hand, where 0.45 was allowed and predicting none gives 0.94. Under half of the large changes had the right sign. The drops' works were divided by 0.78, for temperature. A real drop lies on the products of its reaction, while this film lies on the unreacted crystal. The angle was not scored, and the height and any barrier are unchecked.", "properties": {}}, "caution": "Some of these results are doubtful; see the notes after them.", "work_of_adhesion_J_per_m2": 3.98, "work_to_part_J_per_m2": 3.98, "work_to_part_before_sides_relax_J_per_m2": 5.85, "work_to_part_by_PET_MAD_J_per_m2": 3.41, "given_back_as_sides_relax_J_per_m2": {"film": 0.55, "ceramic": 1.33}, "contact_angle_degrees": 68, "metal_surface_energy_J_per_m2": 2.91, "ceramic_surface_energy_mean_of_both_faces_J_per_m2": 2.13, "first_layer_above_highest_ceramic_atom_angstrom": 1.46, "first_layer_to_nearest_ceramic_atom": {"Ir–B": {"least_angstrom": 2.07, "mean_angstrom": 2.24, "film_atoms": 13, "film_atoms_near_the_least": 11, "near_means_within_angstrom": 0.35}, "Ir–Mg": {"least_angstrom": 2.55, "mean_angstrom": 2.74, "film_atoms": 13, "film_atoms_near_the_least": 10, "near_means_within_angstrom": 0.35}}, "in_the_top_angstrom_of_a_cell_of_the_bare_face": "2 B and 1 Mg", "area_angstrom2": 80.9, "film_principal_strains": [0.0155, -0.0371], "angle_as_laid_between_film_shortest_in_plane_bond_and_face_shortest_repeat_degrees": 22.3, "k_mesh": [6, 2, 1], "crystals": ["MgB₂ is indexed in P6/mmm, with a = 3.067 Å, c = 3.504 Å, as DFT relaxed it. It started from the Crystallography Open Database's entry 1000026, which PET-MAD relaxed first."], "structure_relaxed_by_PET_MAD": {"cell_angstrom": [[-3.646, 2.896, 0.0], [-9.708, -14.482, 0.0], [0.0, 0.0, 26.505]], "elements": ["B", "B", "B", "B", "B", "B", "Mg", "Mg", "Mg", "Mg", "Mg", "Mg", "B", "B", "B", "B", "B", "B", "B", "B", "B", "B", "B", "B", "Mg", "Mg", "Mg", "Mg", "Mg", "Mg", "B", "B", "B", "B", "B", "B", "B", "B", "B", "B", "B", "B", "Mg", "Mg", "Mg", "Mg", "Mg", "Mg", "B", "B", "B", "B", "B", "B", "B", "B", "B", "B", "B", "B", "Mg", "Mg", "Mg", "Mg", "Mg", "Mg", "B", "B", "B", "B", "B", "B", "Ir", "Ir", "Ir", "Ir", "Ir", "Ir", "Ir", "Ir", "Ir", "Ir", "Ir", "Ir", "Ir", "Ir", "Ir", "Ir", "Ir", "Ir", "Ir", "Ir", "Ir", "Ir", "Ir", "Ir", "Ir", "Ir", "Ir", "Ir", "Ir", "Ir", "Ir", "Ir", "Ir", "Ir", "Ir", "Ir", "Ir", "Ir", "Ir", "Ir", "Ir", "Ir", "Ir", "Ir", "Ir", "Ir", "Ir", "Ir", "Ir", "Ir", "Ir", "Ir"], "positions_angstrom": [[-11.426, -9.011, 5.5], [-6.77, -9.011, 5.5], [-5.759, -6.115, 5.5], [-4.749, -3.219, 5.5], [-12.437, -11.908, 5.5], [-3.739, -0.322, 5.5], [-9.166, -9.799, 5.688], [-8.156, -6.903, 5.688], [-7.146, -4.006, 5.688], [-6.136, -1.11, 5.688], [-10.177, -12.695, 5.688], [-1.479, -1.11, 5.688], [-11.52, -10.602, 5.85], [-10.509, -7.706, 5.85], [-5.853, -7.706, 5.85], [-4.842, -4.81, 5.85], [-2.822, 0.983, 5.85], [-3.832, -1.913, 5.85], [-10.55, -10.94, 7.472], [-9.54, -8.044, 7.472], [-8.53, -5.148, 7.472], [-3.873, -5.148, 7.472], [-1.852, 0.645, 7.472], [-2.863, -2.251, 7.472], [-8.279, -11.732, 7.854], [-7.269, -8.835, 7.854], [-6.258, -5.939, 7.854], [-5.248, -3.043, 7.854], [-12.936, -11.732, 7.854], [-4.238, -0.146, 7.854], [-9.621, -9.639, 8.158], [-8.611, -6.743, 8.158], [-7.6, -3.846, 8.158], [-2.944, -3.846, 8.158], [-10.631, -12.535, 8.158], [-1.933, -0.95, 8.158], [-8.597, -10.006, 9.622], [-7.586, -7.12, 9.615], [-6.585, -4.199, 9.593], [-5.588, -1.284, 9.553], [-9.622, -12.892, 9.572], [-0.932, -1.286, 9.553], [-10.942, -10.813, 9.943], [-9.932, -7.924, 9.965], [-5.246, -7.955, 9.943], [-4.239, -5.012, 9.918], [-2.256, 0.812, 9.889], [-3.236, -2.082, 9.87], [-8.617, -11.656, 10.348], [-7.616, -8.719, 10.363], [-6.519, -5.853, 10.35], [-5.58, -2.904, 10.247], [-13.301, -11.612, 10.252], [-4.588, -0.002, 10.228], [-11.242, -9.111, 11.787], [-6.659, -9.07, 11.855], [-5.556, -6.308, 11.703], [-4.52, -3.16, 11.558], [-12.346, -11.996, 11.698], [-3.595, -0.315, 11.613], [-8.997, -9.93, 11.996], [-7.915, -7.038, 12.052], [-6.741, -4.169, 12.008], [-5.807, -1.105, 11.992], [-9.934, -12.867, 11.929], [-1.311, -1.096, 11.953], [-11.263, -10.941, 12.554], [-10.434, -7.789, 12.568], [-5.471, -7.867, 12.539], [-4.439, -4.277, 12.798], [-2.759, 0.939, 12.421], [-3.648, -1.882, 12.26], [-7.621, 1.3, 14.302], [-4.958, 0.822, 14.399], [-9.377, -0.71, 14.397], [-6.755, -1.231, 14.418], [-7.675, -5.528, 14.243], [-8.643, -3.129, 13.737], [-9.359, -7.63, 14.386], [-10.348, -5.155, 14.271], [-11.194, -9.532, 14.069], [-11.986, -7.128, 14.474], [-12.896, -11.648, 13.92], [-13.828, -9.053, 14.312], [-15.52, -11.173, 14.338], [-5.206, -0.618, 16.643], [-6.138, 1.84, 16.597], [-7.004, -2.629, 16.636], [-7.912, -0.156, 16.625], [-8.77, -4.598, 16.562], [-9.701, -2.173, 16.564], [-10.505, -6.615, 16.641], [-11.444, -4.154, 16.585], [-12.311, -8.643, 16.599], [-13.25, -6.18, 16.615], [-14.054, -10.633, 16.552], [-11.388, -11.073, 16.578], [-13.126, -13.081, 16.559], [-6.44, 0.338, 18.791], [-3.73, -0.108, 18.791], [-8.214, -1.668, 18.791], [-5.504, -2.113, 18.791], [-9.988, -3.673, 18.791], [-7.278, -4.118, 18.791], [-11.762, -5.678, 18.791], [-9.052, -6.123, 18.791], [-13.536, -7.683, 18.791], [-10.826, -8.129, 18.791], [-15.31, -9.688, 18.791], [-12.6, -10.134, 18.791], [-14.374, -12.139, 18.791], [-7.656, 1.303, 21.005], [-4.945, 0.858, 21.005], [-9.43, -0.702, 21.005], [-6.719, -1.148, 21.005], [-7.557, -5.604, 21.005], [-8.493, -3.153, 21.005], [-9.331, -7.609, 21.005], [-10.268, -5.158, 21.005], [-11.105, -9.614, 21.005], [-12.042, -7.163, 21.005], [-12.88, -11.619, 21.005], [-13.816, -9.168, 21.005], [-15.59, -11.173, 21.005]]}, "structure_relaxed_by_DFT": {"cell_angstrom": [[-3.646, 2.896, 0.0], [-9.708, -14.482, 0.0], [0.0, 0.0, 26.505]], "elements": ["B", "B", "B", "B", "B", "B", "Mg", "Mg", "Mg", "Mg", "Mg", "Mg", "B", "B", "B", "B", "B", "B", "B", "B", "B", "B", "B", "B", "Mg", "Mg", "Mg", "Mg", "Mg", "Mg", "B", "B", "B", "B", "B", "B", "B", "B", "B", "B", "B", "B", "Mg", "Mg", "Mg", "Mg", "Mg", "Mg", "B", "B", "B", "B", "B", "B", "B", "B", "B", "B", "B", "B", "Mg", "Mg", "Mg", "Mg", "Mg", "Mg", "B", "B", "B", "B", "B", "B", "Ir", "Ir", "Ir", "Ir", "Ir", "Ir", "Ir", "Ir", "Ir", "Ir", "Ir", "Ir", "Ir", "Ir", "Ir", "Ir", "Ir", "Ir", "Ir", "Ir", "Ir", "Ir", "Ir", "Ir", "Ir", "Ir", "Ir", "Ir", "Ir", "Ir", "Ir", "Ir", "Ir", "Ir", "Ir", "Ir", "Ir", "Ir", "Ir", "Ir", "Ir", "Ir", "Ir", "Ir", "Ir", "Ir", "Ir", "Ir", "Ir", "Ir", "Ir", "Ir"], "positions_angstrom": [[-11.426, -9.011, 5.5], [-6.77, -9.011, 5.5], [-5.759, -6.115, 5.5], [-4.749, -3.219, 5.5], [-12.437, -11.908, 5.5], [-3.739, -0.322, 5.5], [-9.166, -9.799, 5.688], [-8.156, -6.903, 5.688], [-7.146, -4.006, 5.688], [-6.136, -1.11, 5.688], [-10.177, -12.695, 5.688], [-1.479, -1.11, 5.688], [-11.52, -10.602, 5.85], [-10.509, -7.706, 5.85], [-5.853, -7.706, 5.85], [-4.842, -4.81, 5.85], [-2.822, 0.983, 5.85], [-3.832, -1.913, 5.85], [-10.55, -10.94, 7.472], [-9.54, -8.044, 7.472], [-8.53, -5.148, 7.472], [-3.873, -5.148, 7.472], [-1.852, 0.645, 7.472], [-2.863, -2.251, 7.472], [-8.279, -11.732, 7.854], [-7.269, -8.835, 7.854], [-6.258, -5.939, 7.854], [-5.248, -3.043, 7.854], [-12.936, -11.732, 7.854], [-4.238, -0.146, 7.854], [-9.621, -9.639, 8.158], [-8.611, -6.743, 8.158], [-7.6, -3.846, 8.158], [-2.944, -3.846, 8.158], [-10.631, -12.535, 8.158], [-1.933, -0.95, 8.158], [-8.609, -10.002, 9.642], [-7.582, -7.119, 9.626], [-6.583, -4.206, 9.607], [-5.584, -1.288, 9.558], [-9.632, -12.885, 9.605], [-0.937, -1.284, 9.585], [-10.956, -10.806, 9.97], [-9.942, -7.92, 9.982], [-5.247, -7.953, 9.952], [-4.241, -5.005, 9.936], [-2.27, 0.812, 9.913], [-3.239, -2.08, 9.886], [-8.64, -11.646, 10.363], [-7.614, -8.719, 10.361], [-6.53, -5.852, 10.343], [-5.577, -2.904, 10.243], [-13.313, -11.601, 10.287], [-4.595, -0.011, 10.247], [-11.246, -9.094, 11.79], [-6.637, -9.062, 11.794], [-5.584, -6.334, 11.702], [-4.527, -3.161, 11.551], [-12.338, -11.988, 11.721], [-3.594, -0.314, 11.639], [-9.014, -9.915, 12.024], [-7.935, -7.046, 12.089], [-6.725, -4.186, 12.012], [-5.812, -1.117, 12.014], [-9.96, -12.856, 11.979], [-1.334, -1.097, 12.001], [-11.278, -10.919, 12.59], [-10.437, -7.778, 12.604], [-5.486, -7.883, 12.56], [-4.424, -4.2, 12.82], [-2.739, 0.948, 12.426], [-3.653, -1.894, 12.281], [-7.618, 1.325, 14.301], [-4.945, 0.846, 14.431], [-9.368, -0.705, 14.425], [-6.746, -1.217, 14.431], [-7.68, -5.507, 14.265], [-8.624, -3.115, 13.686], [-9.344, -7.605, 14.408], [-10.308, -5.121, 14.361], [-11.176, -9.525, 14.122], [-11.962, -7.106, 14.478], [-12.86, -11.631, 13.986], [-13.81, -9.038, 14.367], [-15.513, -11.16, 14.348], [-5.208, -0.61, 16.627], [-6.132, 1.844, 16.588], [-6.996, -2.621, 16.625], [-7.92, -0.153, 16.622], [-8.769, -4.594, 16.582], [-9.701, -2.169, 16.585], [-10.515, -6.614, 16.645], [-11.452, -4.145, 16.588], [-12.314, -8.633, 16.604], [-13.243, -6.173, 16.606], [-14.051, -10.625, 16.545], [-11.377, -11.066, 16.574], [-13.141, -13.085, 16.572], [-6.44, 0.34, 18.799], [-3.73, -0.106, 18.799], [-8.215, -1.665, 18.799], [-5.504, -2.111, 18.799], [-9.989, -3.67, 18.799], [-7.278, -4.116, 18.799], [-11.763, -5.676, 18.799], [-9.052, -6.121, 18.799], [-13.537, -7.681, 18.799], [-10.827, -8.126, 18.799], [-15.311, -9.686, 18.799], [-12.601, -10.132, 18.799], [-14.375, -12.137, 18.799], [-7.656, 1.305, 21.012], [-4.946, 0.86, 21.012], [-9.43, -0.7, 21.012], [-6.72, -1.145, 21.012], [-7.558, -5.601, 21.012], [-8.494, -3.151, 21.012], [-9.332, -7.606, 21.012], [-10.268, -5.156, 21.012], [-11.106, -9.612, 21.012], [-12.042, -7.161, 21.012], [-12.88, -11.617, 21.012], [-13.816, -9.166, 21.012], [-15.59, -11.171, 21.012]]}, "notes_on_the_results": {"warnings": ["The ceramic's top, from which the height is taken, is at its highest B, and 0.55 Å above the bare face's. Of the atoms in its outer 1 Å, 5 of 12 B have risen by 0.16 to 0.56 Å, 6 of 12 B have sunk by 0.13 to 0.38 Å and 1 of 6 Mg has sunk by 0.12 Å. The rest have kept their heights within 0.1 Å.", "By PET-MAD's energies of known phases, these two would react, by 0.39 eV an atom. This is their contact before any new phase has grown."]}, "run_times": ["search of a film's placings with PET-MAD (124 atoms): 148 s on 16 vCPUs (AMD EPYC).", "r²SCAN+rVV10 relaxation of a slab, 5 runs (52 to 124 atoms): 72 to 1,222 s each on 16 vCPUs (Intel Xeon)."]}